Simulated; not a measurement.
{"formula": "Ca2BiSbO6", "space_group": "R3", "property": "Seebeck coefficient against doping and temperature", "of": {"carriers": "holes"}, "method": {"name": "Boltzmann equation at a constant relaxation time, on HSE06's bands with spin–orbit coupling, as our own script fitted them to its levels and r²SCAN's", "program": "The DFT code and BoltzTraP2 26.3.1", "known_error": "In our only tests with gaps over 1 eV in r²SCAN, on three oxides and TiCoSb, whose gaps reach 2.2 eV, it fell short of all 14 measured coefficients, typically by a third."}, "notes": ["BoltzTraP2 interpolated the bands from 300 k-points that symmetry leaves distinct, and misses further points near the edges by about 1 meV.", "Each mass is that of one parabolic band with as many holes and the same conductivity or Seebeck coefficient.", "The values without an axis are for grains of all orientations side by side.", "While one sign of carrier conducts, the coefficient depends on how the relaxation time changes with energy, and not on its length. The second set of values has scattering in proportion to the density of states, which in doped crystals missed measurements by more, nearly always falling short, and sometimes had the wrong sign.", "The highest power factor is sought among the dopings of 10¹⁷ to 10²¹ per cm³ that give the coefficient the carriers' own sign, and leave the Fermi level within 0.5 eV of the gap.", "Doping only moves the Fermi level in the static crystal's bands, which is crude at 10²¹ per cm³. Phonon drag and polarons are left out, and whether the crystal can be so doped or so heated isn't calculated.", "The remaining notes are on the crystal's structure and ground state.", "With spin–orbit coupling a gap in r²SCAN is usually too narrow, so it needn't be nearer the real one than the gap without."], "structure": {"cell": {"a": 5.733, "c": 14.983}, "sites": [["Ca", "3a", 0, 0, 0], ["Ca", "3a", 0, 0, 0.4904], ["Bi", "3a", 0, 0, 0.2196], ["Sb", "3a", 0, 0, 0.7064], ["O", "9b", 0.0155, 0.3912, 0.4386], ["O", "9b", 0.0721, 0.6899, 0.2853]], "relaxed_in": "r²SCAN", "starting_structure": "a calculated one from the Alexandria database"}, "values": {"net_doping_per_cm3": [1e+18, 1e+19, 1e+20, 1e+21], "seebeck_coefficient_microvolt_per_K": {"300 K": [693, 495, 299, 116], "600 K": [757, 559, 361, 163], "900 K": [783, 585, 386, 186]}, "seebeck_coefficient_with_scattering_by_density_of_states_microvolt_per_K": {"300 K": [646, 449, 256, 99], "600 K": [736, 538, 340, 153], "900 K": [773, 574, 376, 181]}, "seebeck_coefficient_by_axis_microvolt_per_K": {"a": {"300 K": [687, 488, 292, 110], "600 K": [750, 551, 353, 156], "900 K": [776, 577, 379, 178]}, "c": {"300 K": [701, 503, 307, 123], "600 K": [765, 566, 368, 171], "900 K": [790, 592, 393, 192]}}, "conductivity_over_relaxation_time_1e18_per_ohm_m_s": {"300 K": [0.017, 0.17, 1.7, 15], "600 K": [0.014, 0.14, 1.4, 13], "900 K": [0.012, 0.12, 1.2, 12]}, "conductivity_over_relaxation_time_by_axis_1e18_per_ohm_m_s": {"a": {"300 K": [0.014, 0.14, 1.4, 12], "600 K": [0.011, 0.11, 1.1, 9.8], "900 K": [0.0091, 0.091, 0.9, 8.3]}, "c": {"300 K": [0.024, 0.24, 2.4, 23], "600 K": [0.021, 0.21, 2.1, 20], "900 K": [0.019, 0.19, 1.9, 18]}}, "fermi_level_below_the_valence_band_top_eV": {"300 K": [-0.15, -0.09, -0.03, 0.06], "600 K": [-0.35, -0.23, -0.11, 0.03], "900 K": [-0.56, -0.38, -0.2, -0.01]}, "conductivity_mass_in_electron_masses": {"300 K": [1.6, 1.6, 1.7, 1.8], "600 K": [2.0, 2.0, 2.0, 2.1], "900 K": [2.3, 2.3, 2.3, 2.5]}, "seebeck_mass_in_electron_masses": {"300 K": [4.7, 4.7, 4.7, 4.3], "600 K": [3.9, 3.9, 3.8, 3.5], "900 K": [3.1, 3.1, 3.1, 2.8]}, "highest_power_factor_over_relaxation_time_1e10_W_per_m_K2_s": {"300 K": 23, "600 K": 36, "900 K": 40}, "doping_at_that_power_factor_per_cm3": {"300 K": 5e+20, "600 K": 8e+20, "900 K": 1e+21}, "seebeck_coefficient_at_that_power_factor_microvolt_per_K": {"300 K": 162, "600 K": 183, "900 K": 189}, "gap_of_these_bands_eV": 3.31}, "ground_state": {"method": "r²SCAN", "program": "dft", "energy_above_hull_meV_per_atom": 43, "magnetic_order": "none"}, "notes_on_the_results": {"notes": ["The bands are r²SCAN's, corrected by a fit to HSE06's own levels at 53 k-points. Near the edges the fit misses a point that is left out of it by about 1 meV, on average.", "The bands have a gap of 3.31 eV, against a gap of 2.70 eV in r²SCAN with spin–orbit coupling.", "Within 0.3 eV of their top, the valence bands have maxima at the zone-boundary point k = (0, 0.5, 1) (3 valleys). Here k is in the reciprocal axes of the conventional cell. Valleys with a barrier of under 15 meV between them count as one.", "The remaining notes are on the crystal's structure and ground state.", "Without spin–orbit coupling, a wide gap in r²SCAN of an oxide of Bi is typically within about 10% of the measured edge of absorption."]}, "run_times": {"this_property": ["r²SCAN+SOC single point with band energies, 5 runs (10 atoms, 4×4×4 k-mesh): from 9 s (bands at 20 k-points) to 28 s (bands at 126 k-points) on 16 vCPUs, summing to 98 s.", "r²SCAN+SOC single point with band energies (10 atoms, 4×4×4 k-mesh, bands at 6 k-points): 17 s on 4 vCPUs (AMD EPYC).", "Gaussian-process model of a hybrid's correction to the bands, 3 runs: 1 to 2 s each on 4 vCPUs (AMD EPYC), summing to 4 s.", "HSE06+SOC single point with band energies, 2 runs (10 atoms, 3×3×3 k-mesh, light settings): 92 s (bands at 20 k-points) and 2.2 min (bands at 27 k-points) on 16 vCPUs (AMD EPYC).", "BoltzTraP2, band interpolation and Boltzmann transport (10 atoms, 4 bands, 300 irreducible k-points): 4 s on 4 vCPUs (AMD EPYC).", "BoltzTraP2, band interpolation and search for valleys (10 atoms, 4 bands, 300 irreducible k-points): 3 s on 4 vCPUs (AMD EPYC).", "Together these used 89 vCPU-minutes."]}}